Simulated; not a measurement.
{"formula": "BaAuSn3", "space_group": "I4mm", "property": "vacancy", "of": {"defect": "Au vacancy", "charge": 0}, "method": {"name": "r²SCAN supercell, relaxed in a fixed cell", "program": "dft", "known_error": "In 25 pure metals the vacancy's energy was 0.3 eV from the measured one on average and up to 1.1 eV off; no alloy or metallic compound was checked, and of magnetic compounds only two oxides, whose O vacancies were 0.3 and 0.9 eV too high."}, "notes": ["It is in a supercell of 50 atoms that repeats every 11.3 Å.", "Its cell was run without spin, so no moment was looked for.", "In the compound the chemical potential of Au is at most its element's, and wherever it is lower, the vacancy costs less by as much.", "The values leave out spin–orbit coupling."], "structure": {"cell": {"a": 5.058, "c": 11.175}, "sites": [["Ba", "2a", 0, 0, 0], ["Au", "2a", 0, 0, 0.3547], ["Sn", "2a", 0, 0, 0.5992], ["Sn", "4b", 0, 0.5, 0.2479]], "relaxed_in": "r²SCAN", "starting_structure": "a measured one from the Crystallography Open Database"}, "values": {"formation_energy_with_its_atom_put_in_its_element_eV": 1.16, "the_same_with_no_atom_moved_eV": 1.31, "element_as": "fcc Au (space group Fm-3m)", "change_of_net_moment_muB": null}, "ground_state": {"method": "r²SCAN", "program": "dft", "energy_above_hull_meV_per_atom": 0, "magnetic_order": "none"}, "notes_on_the_results": {"notes": ["Relaxing moves the nearest atoms: 5 Sn by 0.14 Å inwards on average.", "A learned potential (PET-OMat) gave DFT its first guess, and found no other low minimum by pushing the atoms around this vacancy."]}, "run_times": {"this_property": ["The learned potential PET-OMat, relaxations of a supercell with a vacancy (49 atoms, 1 defect position): 34 s on 16 vCPUs (AMD EPYC).", "r²SCAN relaxation in a fixed cell, 2 runs (18 k-points): 52 s (49 atoms, 6 steps) and 1.8 min (50 atoms, 4 steps) on 16 vCPUs.", "r²SCAN single point, 2 runs (5 atoms): 17 s (180 k-points) and 3.1 min (1,000 k-points) on 4 vCPUs.", "r²SCAN single point, 2 runs (49 atoms): 50 s (18 k-points) and 2.2 min (100 k-points) on 16 vCPUs (AMD EPYC).", "Together these used 1.9 vCPU-hours.", "Its runs, timed or not, include those on the perfect crystal, but not any shared ones behind its element's energy."]}}